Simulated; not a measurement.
{"formula": "BeH2", "space_group": "Ibam", "property": "the elastic constants, and the bulk, shear and Young's moduli, in a hybrid", "method": {"name": "small strains in a hybrid, starting from the crystal as relaxed in B3LYP", "program": "dft", "run_in": "B3LYP", "as_run": ["The DFT code strained the relaxed crystal in B3LYP. Its stresses are corrected for a coarse k-mesh by runs of r²SCAN."], "by_quantity": ["bulk modulus: B3LYP, Hill's mean"], "in_general": "The crystal is strained slightly along each independent direction, in the hybrid that relaxed it and its own magnetic order. Each cell's atoms are relaxed on a coarse k-mesh, and r²SCAN's change of stress on a fine one corrects for that, except in a magnetic or correlated insulator, or where a strain nearly closes r²SCAN's gap. The moduli are Hill's means at 0 K. The DFT code relaxes the crystal and each strained cell's atoms, and gives the stresses. Our own scripts combine them and fit the constants."}, "notes": ["The DFT code strained the relaxed crystal in B3LYP. Its stresses are corrected for a coarse k-mesh by runs of r²SCAN."], "values": {"bulk_modulus_in_GPa": 22, "shear_modulus_in_GPa": 23, "Young's_modulus_in_GPa": 50}, "structure": {"cell": {"a": 4.296, "b": 9.191, "c": 7.707}, "sites": [["Be", "4a", 0, 0, 0.25], ["Be", "8j", 0.1275, 0.1673, 0], ["H", "8j", 0.1937, 0.7967, 0], ["H", "16k", 0.2075, 0.0862, 0.1501]], "relaxed_in": "B3LYP", "starting_structure": "a measured one from the Crystallography Open Database"}, "notes_on_the_results": {"notes": ["Elastic constants in GPa (atoms relaxed under strains of about 1%, x along a and y in the plane of a and b): C₁₁ = 37.5, C₁₂ = −1.3, C₁₃ = 1.1, C₂₂ = 62.7, C₂₃ = 11.7, C₃₃ = 87.5, C₄₄ = 32.8, C₅₅ = 11.6, C₆₆ = 20.2.", "A polycrystal, by Hill's mean: bulk modulus 21.5 GPa, shear modulus 22.7 GPa, Young's modulus 50.4 GPa, Poisson's ratio 0.11.", "Held at the hybrid's lattice and not its own, and with its atoms relaxed, r²SCAN gives a bulk modulus of 18.7 GPa and a shear modulus of 22.1 GPa."]}, "run_times": {"this_calculation": ["r²SCAN relaxation in a fixed cell for the elastic constants, 7 runs (18 atoms, 144 k-points): from 6 s to 12 s (both of those: 5 steps) on 16 vCPUs, summing to 65 s.", "B3LYP relaxation in a fixed cell for the elastic constants, 6 runs (18 atoms, 24 k-points): from 23 s (3 steps) to 54 s (6 steps) on 16 vCPUs, summing to 3.7 min.", "r²SCAN single point for the elastic constants, 12 runs (18 atoms): from 2 s (24 k-points) to 5 s (144 k-points) on 4 vCPUs, summing to 44 s.", "Together these used 79 vCPU-minutes."]}}